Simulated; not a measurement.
{"formula": "Ba4IrAg", "space_group": "C2/c", "property": "Bader charges", "method": {"name": "r²SCAN, with Bader's analysis of the density", "program": "our DFT code", "known_error": "In our tests on over 100 crystals, our DFT code's and VASP's mean charges of an element differed by 0.01 e in the median, and by about 0.3 e at most, in perchlorates, where our DFT code's match a calculation with all the electrons."}, "notes": ["Sites are numbered by element in the order of the structure's list, and are given only where an element's atoms differ by 0.05 e or more.", "A Bader charge is not an oxidation state: in a salt it's usually smaller, and in an alloy it also counts how the atoms share the space.", "Our own script averages the atoms' charges, and gives any maximum of the density on a bond between two like atoms of a non-metal or metalloid to those atoms.", "Electrons between the atoms, as in an electride, count as an atom's unless the density has a maximum there.", "The values leave out spin–orbit coupling."], "values": {"mean_charges_e": {"Ba": 0.96, "Ir": -2.24, "Ag": -1.6}, "charges_of_unlike_sites_e": {"Ba1": 0.93, "Ba2": 0.99}, "mean_basin_volumes_Å3": {"Ba": 35.8, "Ir": 48.7, "Ag": 51.9}}, "structure": {"cell": {"a": 17.268, "b": 7.829, "c": 7.864, "beta": 113.46}, "sites": [["Ba", "8f", 0.1271, 0.0351, 0.0703], ["Ba", "8f", 0.139, 0.4644, 0.6529], ["Ir", "4c", 0.25, 0.25, 0], ["Ag", "4e", 0, 0.2596, 0.25]], "relaxed_in": "r²SCAN", "starting_structure": "a calculated one from the Alexandria database"}, "ground_state": {"method": "r²SCAN", "program": "our DFT code", "energy_above_hull_meV_per_atom": 57, "magnetic_order": "none"}, "run_times": {"this_property": ["Our DFT code, r²SCAN single point with Bader charges (12 atoms, 200 k-points): 30 s on 16 vCPUs (Intel Xeon)."]}}